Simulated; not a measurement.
{"formula": "YTaO4", "space_group": "P2/c", "property": "barrier to an ion's migration", "of": {"ion": "Y", "charge": 3, "mechanism": "vacancy", "path": "the easiest"}, "method": {"name": "r²SCAN in a supercell, on paths from nudged elastic bands in the learned potential PET-MAD", "program": "The DFT code, with UPET 0.3.1 and ASE 3.30 for the paths"}, "notes": ["The barrier is the least energy, above the lowest form of one isolated vacancy, at which the hops that were found join into an endless path. The energy to make the vacancy, its binding to other defects, and zero-point motion are left out.", "The supercell has 48 atoms and repeats every 8.8 Å, with the crystal's lattice held. The vacancy is made by removing Y³⁺, against a uniform background charge, so no polaron goes with it. A real vacancy may take a lower charge than that.", "The potential's own values come from structures that the learned potential PET-MAD relaxed and DFT didn't. The potential was trained on r²SCAN, and has no notion of charge.", "Within one search, any second potential only recalculates the energies, with no atom moved, and its figures aren't given here.", "Fixed settings of the search for hops, unless a run says otherwise: BFGS relaxes the defect's forms to 0.015 eV/Å or for 150 steps, whichever comes first. A band starts with 5 to 9 images between its ends, and has springs of 1 eV/Å² and the improved tangent. FIRE moves it to 0.3 eV/Å or for 25 steps, and then, with its top image climbing and looser limits for the others, to 0.04 eV/Å or for 80 steps. A band that passes a resting place is split there. A top image that hasn't settled is then moved on its own, by BFGS. A hop is given up if its ends relax to other places, if over 0.12 eV/Å is left on its top image, or if an atom jumps over 2.2 Å between images. In a larger cell BFGS relaxes each form and saddle to 0.01 eV/Å or for 110 steps, with a saddle kept from moving along its band. Any band still running 120 minutes into the search is stopped, and so is any relaxation at 180 minutes.", "Fixed settings of DFT's correction of a hop: it takes up to 10 quasi-Newton steps, which start from the potential's force constants and move no atom over 0.2 Å. They end once the next is predicted to change the energy by under 0.02 eV, or 0.06 after the last that is allowed, and that change is added. A saddle whose first forces reach 0.15 eV/Å (rms) is also tested by a step off it, if any step is left.", "The values leave out spin–orbit coupling.", "The remaining notes are on the crystal's structure and ground state.", "In a wide-gap oxide of Ti, V, Nb, Ta, Mo or W, the gap in r²SCAN is typically 0 to 15% below the measured edge of absorption, by our tests."], "caution": "Some of these results are doubtful; see the notes after them.", "structure": {"cell": {"a": 5.115, "b": 5.459, "c": 5.305, "beta": 96.47}, "sites": [["Y", "2e", 0, 0.2339, 0.25], ["Ta", "2f", 0.5, 0.6947, 0.25], ["O", "4g", 0.2513, 0.0841, 0.5994], ["O", "4g", 0.2683, 0.4367, 0.9925]], "relaxed_in": "r²SCAN", "starting_structure": "a measured one from the Crystallography Open Database"}, "values": {"barrier_eV": 2.51, "path_crosses_the_crystal": "along c", "hops_calculated_in_DFT": [{"between": "two Y sites", "length_Å": 3.68, "direction": "along ⟨011⟩", "saddle_above_the_lowest_form_eV": 2.51}, {"between": "two Y sites", "length_Å": 3.93, "direction": "along ⟨011⟩", "saddle_above_the_lowest_form_eV": 4.71}], "energy_above_the_lowest_form_eV": {"the plain vacancy": 0.0, "the form that turned up along a path": 0.01}, "neighbours_of_the_moving_ion": {"at_the_limiting_saddle": "4 O at 2.04 to 2.19 Å", "nearest_other_atom_there": "O at 2.87 Å", "nearest_O_there_had_they_not_moved": "1.37 to 2.26 Å", "nearest_O_when_it_is_on_its_lattice_site": "8 at 2.28 to 2.53 Å"}, "by_the_learned_potential_alone": {"barrier_without_size_correction_eV": null, "energies_along_the_limiting_hop_without_size_correction_eV": [1.22, 1.3, 0.57, 0.06, 0.0, 0.16, 0.6, 1.6, 2.02, 0.93, 0.0, 0.04, 0.51, 1.3, 1.23], "limiting_hop_bows_by_Å": 0.8}}, "ground_state": {"method": "r²SCAN", "program": "dft", "energy_above_hull_meV_per_atom": 0, "magnetic_order": "none"}, "notes_on_the_results": {"notes": ["As the potential relaxes it in this supercell, without DFT, the vacancy can rest in several forms. The lowest turned up only along one of the paths, and is on a single site. Another, which is 0.12 eV higher, is on a single site too, with the atoms round it relaxed differently. As DFT relaxed the form that turned up along a path, an atom moved 0.9 Å, so its energy may be another form's.", "The barrier isn't corrected for the strain between the defect and its periodic copies, which is often worth 0.1 eV. The potential's correction, from a cell of 288 atoms (15.6 Å), wasn't applied, since the potential is too far from r²SCAN here. By a sum over point charges, the charge's interaction with its copies makes the barrier too high by about 2.7 eV divided by the static permittivity, which wasn't calculated.", "In the potential, and before any correction for the cell's size, the limiting hop has a resting place on the way, 2.02 eV below the saddle.", "On the potential's vacancy and saddle, r²SCAN found forces of 1.45 eV/Å (rms). Relaxing them in r²SCAN moved atoms by up to 0.84 Å. That took 10 steps for the vacancy and 10 steps for the saddle.", "No barrier is given for all three directions, since DFT didn't settle the saddle in 10 steps from the learned potential's structure.", "The potential's own barrier has no value, since the top of a hop that may decide the barrier changes from 2.02 to 0.01 eV between supercells of 48 and 288 atoms. Taken as they stand, its energies give 2.02 eV in this supercell.", "The search follows a limited number of forms and hops, and can miss a lower path. Of 7 candidate hops, 3 were followed to a saddle."]}, "run_times": {"this_property": ["The learned potential PET-MAD, relaxations and nudged elastic bands for a vacancy's hops (47 atoms, at least 3 paths, minima and saddles relaxed again with 287 atoms): 7.0 min on 16 vCPUs (Intel Xeon).", "The learned potential PET-MAD, finite-difference Hessian to precondition DFT's steps, 4 runs (47 atoms): 28 to 35 s each on 4 vCPUs, summing to 2.1 min.", "r²SCAN single point, 43 runs (47 atoms, 1 k-point, charged cell): 12 to 31 s each on 4 vCPUs (AMD EPYC), summing to 13 min.", "Together these used 2.8 vCPU-hours."]}}